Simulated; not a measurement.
{"formula": "AgMgF6", "space_group": "P-1", "property": "electric field gradients and quadrupole couplings", "method": {"name": "r²SCAN", "program": "dft", "known_error": "In our tests on 74 crystals, none a known magnet or with a U, 83 quadrupole couplings lay typically 10% from the measured ones, but small ones can be far off, and in four salts with nearly degenerate d orbitals Fe's Mössbauer splittings were mostly 1.6 to 3 times too large."}, "notes": ["The gradients are for atoms at rest. Vzz is the tensor's principal value of largest size. A coupling is the size of eQVzz/h, for the isotope's tabulated quadrupole moment Q (Stone, IAEA, INDC(NDS)-0833, 2021). A site's number counts its element's sites in the structure's order.", "The gradients are those of the magnetic state, whose order, uneven filling of the orbitals or slight distortion can give a site a gradient or an asymmetry that the structure's symmetry forbids. Where it makes a site's atoms differ, the largest is given. An NQR line leaves out the hyperfine field of that order, which would split it.", "The remaining notes are on the crystal's structure and ground state.", "r²SCAN can choose the wrong magnetic order, or give one to a crystal that really has none."], "caution": "The crystal's structure or ground state is in some doubt; see the notes after the results.", "values": {"sites": {"Ag": {"Vzz_1e21_V_per_m2": -19.1, "asymmetry": 0.03}, "Mg": {"Vzz_1e21_V_per_m2": -1.65, "asymmetry": 0.1, "Vzz_axis": "towards a neighbouring F", "isotope": "25Mg", "quadrupole_coupling_size_MHz": 7.93, "highest_NQR_line_MHz": 2.37}, "F1": {"Vzz_1e21_V_per_m2": 24.4, "asymmetry": 0.13}, "F2": {"Vzz_1e21_V_per_m2": 16.6, "asymmetry": 0.23}, "F3": {"Vzz_1e21_V_per_m2": 24.4, "asymmetry": 0.13}}}, "structure": {"cell": {"a": 4.933, "b": 4.966, "c": 5.364, "alpha": 64.53, "beta": 62.91, "gamma": 61.71}, "sites": [["Ag", "1a", 0, 0, 0], ["Mg", "1h", 0.5, 0.5, 0.5], ["F", "2i", 0.0934, 0.7613, 0.7493], ["F", "2i", 0.2545, 0.5936, 0.2582], ["F", "2i", 0.3886, 0.1028, 0.7552]], "relaxed_in": "r²SCAN", "starting_structure": "a calculated one from the Alexandria database"}, "ground_state": {"method": "r²SCAN", "program": "dft", "energy_above_hull_meV_per_atom": 32, "magnetic_order": "antiferromagnetic", "kind_of_order_is_decided_in_this_method": false}, "notes_on_the_results": {"notes": ["The remaining notes are on the crystal's structure and ground state.", "The magnetic order is undecided, since the lowest states are too close to rank with confidence.", "The gap depends on the order: in r²SCAN and on the same k-points, another state, with a net moment of 1.0 μB per formula unit, has a gap that is 0.05 eV narrower.", "Without a U, the gap in r²SCAN of a compound with moments on an open d shell can be several times too narrow."]}, "run_times": {"this_property": ["r²SCAN single point with electric field gradients (16 atoms, 224 k-points, spin-polarised): 27 s on 16 vCPUs (AMD EPYC)."]}}